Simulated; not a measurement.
{"formula": "MgHf5Ir6", "space_group": "Immm", "property": "Mössbauer parameters", "of": {"nucleus": "193Ir"}, "method": {"name": "r²SCAN", "program": "dft", "known_error": "These runs use's own PAW data, which differ from the ground state's."}, "notes": ["Spin–orbit coupling is left out, which can move the gradients at and beside Hf and Ir. In our tests it moved some heavy elements' by next to nothing, and Bi's in Bi₂Se₃ by over half.", "Where the asymmetry is near 1, the signs and Vzz's axis say little."], "caution": "Some of these results are doubtful; see the notes after them.", "values": {"sites": {"Ir1": {"isomer_shift_mm_per_s": 0.98, "quadrupole_splitting_mm_per_s": 0.32, "Vzz_1e21_V_per_m2": 1.83, "asymmetry": 0.95, "Vzz_axis": "along b"}, "Ir2": {"isomer_shift_mm_per_s": 0.99, "quadrupole_splitting_mm_per_s": 0.4, "Vzz_1e21_V_per_m2": 2.49, "asymmetry": 0.49, "Vzz_axis": "at 25° to its shortest bond (to Hf)"}}, "mean_isomer_shift_mm_per_s": 0.98}, "structure": {"cell": {"a": 4.365, "b": 7.118, "c": 13.107}, "sites": [["Mg", "2a", 0, 0, 0], ["Hf", "2d", 0.5, 0, 0.5], ["Hf", "4i", 0, 0, 0.3311], ["Hf", "4j", 0.5, 0, 0.1589], ["Ir", "4h", 0, 0.2443, 0.5], ["Ir", "8l", 0, 0.2522, 0.168]], "relaxed_in": "r²SCAN", "starting_structure": "a calculated one from the Alexandria database"}, "ground_state": {"method": "r²SCAN", "program": "dft", "energy_above_hull_meV_per_atom": 58, "magnetic_order": "none"}, "notes_on_the_results": {"notes": ["The parameters are for atoms at rest. Velocities are for the γ ray of 73 keV. The splitting has the sign of eQVzz, for the ground level's tabulated quadrupole moment Q of +751 mb (Stone, IAEA, INDC(NDS)-0833, 2021). A site's number counts its element's sites in the structure's order.", "At Ir1, a coarser mesh of k-points changes the quadrupole splitting by 0.06 mm/s.", "At Ir2, a coarser mesh of k-points changes the quadrupole splitting by 0.07 mm/s.", "By Löwdin's projections in the DFT code, Ir1's d orbitals hold 8.08 electrons, and dxy + dx²−y² − (dxz + dyz)/2 − dz² is −0.12, with z along the axis of Vzz; Ir2's d orbitals hold 8.03 electrons, and dxy + dx²−y² − (dxz + dyz)/2 − dz² is −0.05, with z along the axis of Vzz. These counts move charge from anions to cations, so they compare only between sites with like neighbours, and to about 0.03 electron. A positive imbalance makes Vzz more positive, but uneven p orbitals, which aren't counted, often outweigh it.", "The isomer shift is against Ir metal, from the density at the nucleus by a straight line that is fitted to the measured shifts of 7 sites. So few sites make the known error itself unsure, and five of them are complex ions, which we calculated in salts of our own choice."]}, "run_times": {"this_property": ["r²SCAN single point with electric field gradients (12 atoms, 960 k-points): 3.0 min on 4 vCPUs (Intel Xeon).", "r²SCAN single point with electric field gradients on a coarser k-mesh as a check (12 atoms, 480 k-points): 50 s on 4 vCPUs (Intel Xeon).", "r²SCAN single point (12 atoms, 480 k-points): 33 s on 16 vCPUs (Intel Xeon).", "Together these used 24 vCPU-minutes."]}}